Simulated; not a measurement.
{"material": "Pm-3n Mo₃Ga(111) on R-3m SrSn₂As₂(0001)", "family": "joints between two conductors", "design": {"substrate": "SrSn2As2", "film": "Mo3Ga", "fit": 1}, "method": "One abrupt interface between two stoichiometric slabs in vacuum, at 0 K, with the film strained to the substrate. Indices are on the axes of each space group's standard setting. Each crystal was relaxed beforehand in r²SCAN+rVV10 in VASP. The learned potential PET-MAD ranked its faces and endings, and with D3 chose the arrangement, and but for magnetic metals and some other magnets set the film's thinning and inner displacements and each slab's far face, which DFT holds as they are. r²SCAN+rVV10 in our DFT code (PAW, 480 eV, dipole correction) relaxed up to 6 Å on each side of the interface, and the same atoms of each slab alone, for up to three pairs of endings. The values are those of the pair with the highest work of separation less the cost of its two cuts, which is the potential's less what the bare slabs gain in DFT.", "check_against_measurements": {"summary": "The works were compared with published values for 30 pairs. The 6 pairs of solid elements, whose values rest on estimated surface energies, were 0.27 J/m² off (root mean square), but the 24 of a metal on a carbide, nitride or boride, mostly measured as liquid drops and then raised by 28% (the median by which the solid metals' calculated surface energies exceed their liquids' measured surface tensions), were 1.3 J/m² too high on average, and their differences hardly beat predicting none (1.15 against 1.26 J/m²). The work functions of 41 faces, nearly all of elements, were 0.31 eV off, and 0.11 eV too low on average. Works between other compounds, and the distance, are unchecked. About a fifth of the library was added after this comparison: most of its magnets, ordered alloys and semimetals, every crystal of over 24 atoms, and those with Pr, Nd or a noble gas.", "properties": {"work of separation": {"bar": "missed, with an error in a change of 1.18 J/m², against a bar of 0.45 and 1.44 for predicting no change", "least_change_taken_as_resolved": "1.45 J/m²"}, "contact potential": {"bar": "missed, with an error in a change of 0.41 eV, against a bar of 0.30 and 0.82 for predicting no change", "least_change_taken_as_resolved": "0.45 eV"}}}, "warnings": ["Nothing tests how far the two crystals would react in time, or whether this interface could be grown. Other faces, endings or oxygen contents can give very different values."], "caution": "Some of these results are doubtful; see the notes after them.", "substrate": {"formula": "SrSn2As2", "space_group": "R-3m", "lattice_lengths_A": [4.23, 4.23, 26.685], "face": "(0001)", "cells_in_the_ending": 1, "outer_planes_before_relaxing": "Sn, As at 1.4 Å", "on_the_relaxed_bare_face": "each element's outermost atom lies at a depth of 0.0 Å for Sn, 1.4 Å for As and 3.4 Å for Sr", "bare_work_function_eV": 3.77}, "film": {"formula": "Mo3Ga", "space_group": "Pm-3n", "lattice_lengths_A": [4.935, 4.935, 4.935], "face": "(111)", "cells_in_the_ending": 1, "outer_planes_before_relaxing": "Mo₃, Ga at 0.7 Å, Mo₃ at 1.4 Å, Ga at 2.1 Å", "on_the_relaxed_bare_face": "each element's outermost atom lies at a depth of 0.0 Å for Mo and 0.3 Å for Ga", "note": "The lattice lengths are the unstrained crystal's, and the bare levels the strained film's.", "bare_work_function_eV": 4.06}, "fit": "1 cell of Mo₃Ga(111) on 3 of SrSn₂As₂(0001), with [1-10] along [10-10], in 46.5 Å² and 66 atoms; the film is strained by +5.0% and +5.0% in the plane and −3.9% along its normal", "values": {"work_of_separation_J_per_m2": 2.18, "shortest_distance_across_A": 2.71, "contact_potential_eV": 0.3}, "standard_errors": {"contact_potential_eV": 0.19}, "definitions": {"work_of_separation_J_per_m2": "The energy to part the interface into two relaxed slabs, with the film still strained.", "shortest_distance_across_A": "The shortest distance between an atom of the substrate and one of the film.", "contact_potential_eV": "The film's work function less the substrate's, on the bare faces that join.", "standard_errors": "Rough allowances for tied endings, a field in a slab, charge in r²SCAN's bands or a semimetal's gap on the k-mesh. They aren't statistical, and leave out the method's own error."}, "search": ["the learned potential PET-MAD, with D3's dispersion, relaxed 32 placings of 2 pairs of endings, and has a work of separation of 2.49 J/m² for this one", "SrSn₂As₂ ends, before relaxing and in one cell of its face, in Sn, As at 1.4 Å", "Mo₃Ga ends, before relaxing and in one cell of its face, in Mo₃, Ga at 0.7 Å, Mo₃ at 1.4 Å, Ga at 2.1 Å"], "other_endings": ["in the same DFT with Mo₃Ga ending in Ga, Mo₃ at 0.7 Å, Ga at 1.4 Å, Mo₃ at 2.1 Å, which ranks 0.62 J/m² behind: contact potential +0.52 eV and work of separation 1.56 J/m², with a bare work function of 4.29 eV for Mo₃Ga and Mo–Sn nearest across (its joined cell's furthest atom, of Ga, moved 0.50 Å)"], "bonding": "shortest distance across 2.71 Å (Mo–Sn, the film's atom first); contacts within 1.17 times their covalent radii and 0.7 Å of both atoms' shortest: Mo–Sn 25.8 per nm² at 2.71–3.06 Å, Mo–As 6.5 per nm² at 2.85–2.88 Å, Ga–Sn 2.2 per nm² at 3.05 Å", "structure": {"cell_A": [[0.0, 7.326, 0.0], [-6.345, -3.663, 0.0], [0.0, 0.0, 43.2]], "symbols": "Sn As Sr As Sn Sn As Sr As Sn Sn As Sr As Sn Sn As Sr As Sn Sn As Sr As Sn Sn As Sr As Sn Ga Mo Mo Mo Ga Mo Mo Mo Ga Mo Mo Mo Ga Mo Mo Mo Ga Mo Mo Mo Ga Mo Mo Mo Ga Mo Mo Mo Ga Mo Mo Mo Ga Mo Mo Mo", "substrate_atoms": 30, "positions_from_the_learned_potential_A": [[-4.23, 2.44, 7.48], [-4.23, 0.0, 8.87], [-2.12, 1.22, 10.8], [-4.23, 2.44, 12.77], [-2.11, 3.66, 14.13], [-2.11, 1.22, 16.37], [-4.23, 2.44, 17.72], [-4.23, -0.0, 19.37], [-2.54, 1.07, 21.7], [-4.37, 2.93, 22.87], [-0.0, 2.44, 7.48], [-0.0, 0.0, 8.87], [-4.23, -2.44, 10.8], [-6.34, -1.22, 12.77], [-4.23, -0.0, 14.13], [-4.23, -2.44, 16.37], [-6.34, -1.22, 17.72], [-0.0, 7.32, 19.8], [-4.14, -2.01, 21.7], [-0.35, 2.08, 22.86], [-2.12, -1.22, 7.48], [-2.12, 3.67, 8.87], [-0.0, 4.89, 10.8], [-2.11, -1.22, 12.77], [-0.0, -0.0, 14.13], [-6.34, 1.22, 16.37], [-2.11, -1.22, 17.72], [-2.12, 3.66, 19.79], [-6.0, 0.94, 21.69], [-1.62, 5.98, 22.87], [-0.0, 7.32, 35.72], [-0.51, 4.47, 34.93], [-3.61, 4.64, 34.93], [-2.22, 1.87, 34.93], [-4.23, -0.0, 34.5], [-1.59, 6.29, 33.85], [-4.65, 2.8, 33.84], [-0.1, 1.89, 33.84], [-2.11, 3.66, 32.97], [-2.65, 0.92, 32.47], [-5.82, 0.9, 32.47], [-4.21, -1.84, 32.47], [-6.34, 3.66, 31.78], [-3.74, 2.72, 31.05], [-0.49, 2.72, 31.05], [-2.12, 5.53, 31.05], [-4.23, -0.01, 30.38], [-4.75, 4.58, 29.7], [-1.6, 0.92, 29.7], [-6.34, 1.81, 29.7], [-2.11, 3.66, 29.03], [-5.85, -0.94, 28.34], [-2.61, -0.94, 28.34], [-4.23, 1.86, 28.34], [-6.34, 3.66, 27.62], [-0.51, 4.6, 26.99], [-3.73, 4.58, 26.99], [-2.1, 1.8, 26.99], [-4.23, -0.01, 26.39], [-1.67, -0.88, 25.63], [-4.75, 2.65, 25.62], [-6.27, -1.78, 25.62], [-2.11, 3.66, 24.96], [-2.84, 0.97, 24.29], [-5.77, 0.71, 24.29], [-4.09, -1.7, 24.29]], "relaxed_positions_A": [[-4.23, 2.44, 7.48], [-4.23, 0.0, 8.87], [-2.12, 1.22, 10.8], [-4.23, 2.44, 12.77], [-2.11, 3.66, 14.13], [-2.11, 1.22, 16.37], [-4.23, 2.44, 17.72], [-4.22, -0.0, 19.61], [-2.21, 1.19, 21.63], [-4.4, 2.73, 23.04], [-0.0, 2.44, 7.48], [-0.0, 0.0, 8.87], [-4.23, -2.44, 10.8], [-6.34, -1.22, 12.77], [-4.23, 0.0, 14.13], [-4.23, -2.44, 16.37], [-6.34, -1.22, 17.72], [0.04, 7.37, 19.74], [-4.05, -2.37, 21.61], [-0.36, 2.13, 23.12], [-2.12, -1.22, 7.48], [-2.12, 3.67, 8.87], [-0.0, 4.89, 10.8], [-2.11, -1.22, 12.77], [0.0, 0.0, 14.13], [-6.34, 1.22, 16.37], [-2.11, -1.22, 17.72], [-2.06, 3.67, 19.71], [-6.22, 1.3, 21.61], [-1.87, 5.94, 23.02], [-0.1, 7.21, 35.85], [-0.61, 4.35, 35.07], [-3.71, 4.52, 35.07], [-2.32, 1.75, 35.07], [-4.33, -0.12, 34.64], [-1.69, 6.17, 33.98], [-4.75, 2.68, 33.98], [-0.2, 1.78, 33.98], [-2.21, 3.54, 33.11], [-2.75, 0.81, 32.61], [-5.92, 0.78, 32.6], [-4.31, -1.96, 32.61], [-6.44, 3.54, 31.92], [-3.84, 2.6, 31.19], [-0.59, 2.61, 31.19], [-2.22, 5.42, 31.19], [-4.33, -0.12, 30.52], [-4.85, 4.46, 29.83], [-1.7, 0.8, 29.83], [-6.44, 1.7, 29.83], [-2.21, 3.55, 29.15], [-5.93, -1.06, 28.48], [-2.71, -1.03, 28.47], [-4.34, 1.74, 28.47], [-6.44, 3.53, 27.78], [-0.58, 4.46, 27.09], [-3.82, 4.5, 27.08], [-2.26, 1.68, 27.09], [-4.34, -0.12, 26.44], [-1.7, -1.0, 25.75], [-4.86, 2.62, 25.75], [-6.41, -1.97, 25.8], [-2.19, 3.55, 25.1], [-2.79, 0.89, 24.43], [-5.97, 0.74, 24.4], [-4.28, -1.98, 24.43]], "largest_force_eV_per_A": 0.073}, "notes_on_the_results": {"warnings": ["SrSn₂As₂ has few states at its Fermi level, which its faces, strain or doping can therefore move, and it's calculated without spin–orbit coupling. On this k-mesh its slab shows a gap of 0.38 eV, within which that level is unsure, and the standard errors allow half of it."]}, "run_times": ["structure search with the learned potential PET-MAD and D3 (66 atoms): 163 s on 16 vCPUs (AMD EPYC).", "r²SCAN+rVV10 relaxation of a slab in our DFT code, 5 runs (30 to 66 atoms): 55 to 624 s each on 16 vCPUs (AMD EPYC, Intel Xeon).", "r²SCAN+rVV10 single point of a slab in our DFT code, 2 runs (66 atoms): 210 to 212 s each on 60 vCPUs (AMD EPYC).", "r²SCAN+rVV10 single point of a slab in our DFT code, 3 runs (30 to 36 atoms): 61 to 205 s each on 16 vCPUs (AMD EPYC, Intel Xeon)."]}